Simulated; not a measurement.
{"formula": "BaCuSi2P3", "space_group": "P2_1/m", "property": "doping limits", "method": {"name": "r²SCAN supercells of the charged native defects, at one k-point, corrected for their size, and set against HSE06's band edges", "program": "VASP 6.6.1, with our DFT code for the band edges and the permittivity, and pydefect 0.10.1 for the correction", "known_error": "Where two crystals' limits differed by 0.75 eV or more, the one with the lower value had reached the higher measured carrier density in 26 of 26 p-type pairs, mostly against three oxides, and 36 of 47 n-type ones, and in wide gaps the limits can be too hopeful by 0.7 eV or more."}, "notes": ["A limit is the Fermi level at which the first of these native defects costs nothing, and says nothing of whether a dopant dissolves or is shallow."], "values": {"host_band_gap_eV": 1.14, "p_type_limit_above_valence_band_eV": -0.26, "n_type_limit_below_conduction_band_eV": 0.13, "growth_for_these_limits": "the only one that competing phases leave"}, "structure": {"cell": {"a": 4.56, "b": 10.198, "c": 6.97, "beta": 109.24}, "sites": [["Ba", "2e", 0.2207, 0.25, 0.0088], ["Cu", "2e", 0.4138, 0.25, 0.5973], ["Si", "4f", 0.231, 0.559, 0.5274], ["P", "2e", 0.9147, 0.25, 0.3685], ["P", "4f", 0.3785, 0.5539, 0.2467]], "relaxed_in": "r²SCAN", "starting_structure": "a calculated one from the Open Quantum Materials Database"}, "ground_state": {"method": "r²SCAN", "program": "our DFT code", "energy_above_hull_meV_per_atom": 8, "magnetic_order": "none"}, "notes_on_the_results": {"notes": ["The limits are from vacancies of Ba, Cu, Si and P; interstitial Ba, Cu, Si and P; the antisites Ba on Cu, Ba on Si, Ba on P, Cu on Ba, Cu on Si, Cu on P, Si on Ba, Si on Cu, Si on P, P on Ba, P on Cu and P on Si. Net charges are in brackets, with any spin. The elements' usual charges are no guide here, so each is taken with its electrons paired at growing charges of both signs, up to one that is too great for it, and beyond 4 only as far as its ions' full charges lead. One that involves only Ba keeps its usual charge, though. Unpaired electrons are tried where one of those states has a level for them. A listed state needn't be the defect's stable one anywhere in the gap, and at a high charge may include carriers that the host traps beside it. A defect that rebuilds its bonds in a way that wasn't calculated may cost less, which would make a limit too hopeful. The supercell has 56 atoms, and its images lie 9.5 Å apart. There, at one mean-value k-point, away from Γ, VASP relaxed 251 defect structures with PBEsol, and then, with r²SCAN, each defect's best at each charge that it held. A relaxation stops, often at its first step in the second functional, once it is predicted to gain under 4 meV more in the first or 8 meV in the second, and that gain is counted. One that runs out of steps may have up to 50 meV left. The size correction (after Kumagai and Oba) uses a static permittivity of 13.0 to 17.2 by axis.", "Aligned by the mean electrostatic potential, HSE06's valence-band top lies 0.28 eV below r²SCAN's, and its conduction-band bottom 0.07 eV above r²SCAN's, whose gap is 0.78 eV with the supercell's settings. The chemical potentials are bounded by the crystal's competing phases, calculated in our DFT code with r²SCAN at 0 K. Any lower form of its own formula is ignored. These energies put the crystal 8 meV per atom above its competing phases of other formulas, which is within the functional's error, so it is taken as level with them, which narrows the chemical potentials' range or fixes them.", "p-type limit: −0.26 eV, counted from the valence-band top into the gap, and so inside the band. Only with the Fermi level there would interstitial Cu (+) cost nothing. By HSE06's edges that is too near the edge to tell whether p-type doping is hindered. This is with chemical potentials, counted from the elements at 0 K, of −2.50 eV for Ba, −0.10 eV for Cu, −0.01 eV for Si and −0.51 eV for P, in equilibrium with solid Cu₄Si from our own calculations, solid BaSiP₂ from Alexandria, solid BaSi₂P₂ (structure by analogy) and solid CuSi₂P₃ from Alexandria. The limit depends on how stable solid Cu₄Si, solid BaSiP₂ and solid BaSi₂P₂ really are, for which only a predicted structure was used.", "In that growth, with the Fermi level at the valence-band top, the formation energies, in the order in which the donors would pin it, are 0.26 eV for interstitial Cu (+), 1.00 eV for Si on Cu (3+), 0.96 eV for Si on Cu (2+, spin 1/2), 0.51 eV for P on Si (+), 2.47 eV for interstitial Si (4+), 1.29 eV for the Si vacancy (2+), 2.22 eV for interstitial Si (3+, spin 1/2), 1.49 eV for P on Cu (2+), 1.77 eV for Cu on P (2+), 2.68 eV for Si on P (3+), 2.68 eV for Ba on P (3+), 1.95 eV for interstitial Si (2+), 2.17 eV for Si on P (2+, spin 1/2), 1.09 eV for Si on Cu (+), 1.16 eV for the P vacancy (+), 2.92 eV for interstitial Ba (2+), 3.01 eV for Ba on P (2+, spin 1/2), 6.06 eV for Ba on Si (4+), 1.73 eV for interstitial P (+), 1.74 eV for the Si vacancy (+, spin 1/2), 1.88 eV for Cu on Si (+), 2.00 eV for Si on P (+), 2.04 eV for Cu on P (+, spin 1/2), 4.10 eV for Ba on Si (2+), 2.07 eV for P on Cu (+, spin 1/2), 2.23 eV for interstitial Si (+, spin 1/2), 2.97 eV for Ba on Cu (+), 3.41 eV for Ba on P (+), 3.98 eV for P on Ba (+) and 4.03 eV for Ba on Si (+, spin 1/2). Where a defect costs more at a greater charge, by these energies it never takes that charge with the Fermi level in the gap. Interstitial Cu (+) has 4 P at 2.32 to 2.63 Å and 1 Si at 2.70 Å.", "n-type limit: 0.13 eV, counted from the conduction-band bottom into the gap. With the Fermi level there, the Cu vacancy (−) costs nothing. By HSE06's edges that is too near the edge to tell whether n-type doping is hindered. This is in the same growth. The limit depends on how stable solid Cu₄Si, solid BaSiP₂ and solid BaSi₂P₂ really are, for which only a predicted structure was used.", "In that growth, with the Fermi level at the conduction-band bottom, the formation energies, in the order in which the acceptors would pin it, are −0.13 eV for the Cu vacancy (−), 1.16 eV for Cu on Si (3−), 0.86 eV for Cu on Si (2−, spin 1/2), 0.86 eV for the Ba vacancy (2−), 2.98 eV for the Si vacancy (4−), 0.79 eV for Si on P (−), 2.53 eV for the Si vacancy (3−, spin 1/2), 2.73 eV for P on Ba (3−), 1.02 eV for Cu on Si (−), 2.09 eV for the Si vacancy (2−), 4.33 eV for Si on Ba (4−), 3.39 eV for Cu on Ba (3−), 2.31 eV for P on Cu (2−), 3.80 eV for the P vacancy (3−), 3.92 eV for Si on Cu (3−), 4.00 eV for Si on Ba (3−, spin 1/2), 2.76 eV for Cu on Ba (2−, spin 1/2), 2.76 eV for P on Ba (2−, spin 1/2), 2.77 eV for Cu on P (2−), 1.46 eV for P on Si (−), 1.47 eV for the P vacancy (−), 2.98 eV for Si on Ba (2−), 1.54 eV for interstitial P (−), 3.14 eV for interstitial Si (2−), 1.63 eV for Cu on Ba (−), 3.26 eV for Ba on Si (2−), 1.85 eV for P on Cu (−, spin 1/2), 2.06 eV for interstitial Cu (−), 2.25 eV for Cu on P (−, spin 1/2), 2.72 eV for interstitial Si (−, spin 1/2), 2.93 eV for Si on Ba (−, spin 1/2), 2.95 eV for Si on Cu (−), 3.08 eV for P on Ba (−), 3.49 eV for Ba on Si (−, spin 1/2) and 4.84 eV for Ba on P (−). Where a defect costs more at a greater charge, by these energies it never takes that charge with the Fermi level in the gap. Around the Cu vacancy (−), its 3 nearest P (at first 2.32 Å away) move about 0.1 Å outwards.", "The Cu vacancy (+), the Si vacancy (4+), the Si vacancy (3+), the P vacancy (3+), the P vacancy (2+), interstitial Cu (3+), interstitial Cu (2+), interstitial P (3+), interstitial P (2+), Ba on Cu (3+), Ba on Cu (2+), Ba on Si (3+), Ba on P (5+), Ba on P (4+), Cu on Ba (+), Cu on Si (3+), Cu on Si (2+), Cu on P (4+), Cu on P (3+), Si on Ba (2+), Si on Ba (+), Si on P (5+), Si on P (4+), P on Ba (3+), P on Ba (2+), P on Cu (4+), P on Cu (3+), P on Si (3+) and P on Si (2+) are left out, since each doesn't hold that charge here, and takes electrons from the valence band or from distant atoms. The Cu vacancy (3−), the Cu vacancy (2−), the P vacancy (2−), interstitial Cu (3−), interstitial Cu (2−), interstitial Si (4−), interstitial Si (3−), interstitial P (3−), interstitial P (2−), Ba on Cu (−), Ba on Si (4−), Ba on Si (3−), Ba on P (3−), Ba on P (2−), Cu on P (4−), Cu on P (3−), Si on Cu (2−), Si on P (3−), Si on P (2−), P on Ba (5−), P on Ba (4−), P on Cu (4−), P on Cu (3−), P on Si (3−) and P on Si (2−) are left out, since each doesn't hold that charge here, and gives electrons to the conduction band or to distant atoms. Whether a defect holds a charge was tested only in PBEsol or r²SCAN, so a state that is left out might be held with the Fermi level between r²SCAN's band edge and HSE06's. The p-type limit lies beyond r²SCAN's own band edge, so such a state could pin the Fermi level sooner. A hole or an electron in a wide orbital that is made of a band's own states is taken to move with that band's edge from r²SCAN to HSE06. The formation energies above include that change, which is 0.57 eV for Ba on Si (2+), 1.14 eV for Ba on Si (4+), 0.28 eV for Ba on Si (+, spin 1/2), 0.57 eV for Si on P (+), 0.57 eV for Si on P (3+), 0.57 eV for Si on P (2+, spin 1/2), 0.57 eV for P on Ba (+), 0.14 eV for the P vacancy (3−), 0.14 eV for interstitial Cu (−), 0.14 eV for Ba on P (−), 0.14 eV for Cu on Ba (3−), 0.07 eV for Cu on Ba (2−, spin 1/2), 0.07 eV for Si on Ba (3−, spin 1/2), 0.14 eV for Si on Cu (−) and 0.14 eV for Si on Cu (3−).", "The remaining notes are on the crystal's structure and ground state.", "At its size, the gap in r²SCAN is typically 20 to 40% too narrow, by our tests, and can be under half the real one."]}, "run_times": {"this_property": ["Our DFT code, r²SCAN single point (14 atoms, 40 k-points): 11 s on 4 vCPUs (AMD EPYC).", "Our DFT code, HSE06 single point with band energies (14 atoms, 48 k-points, bands at 2 k-points): 2.7 min on 16 vCPUs (AMD EPYC).", "Our DFT code, r²SCAN single point with band energies (14 atoms, 81 k-points, bands at 4 k-points): 10 s on 4 vCPUs (AMD EPYC).", "Our DFT code, r²SCAN DFPT Γ-point phonons, permittivity and Born charges with their ground state (14 atoms, 90 k-points, further k-points of its own for the field's response): 2.5 min on 16 vCPUs (AMD EPYC).", "pydefect, finite-size charge corrections, 320 runs: 2 to 3 s each on 4 vCPUs, summing to 11 min.", "Its runs, timed or not, include those on the perfect crystal, and any on an element, but not those behind its hull of competing phases."]}}